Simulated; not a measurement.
{"series": "Scattering at Ru(0001), with adsorbed oxygen", "what_changes": "its amount", "about": "These values are gathered from the members' own records, and the series may have further members that aren't given here. A pair of members is compared in the methods that have both. The methods disagree on it if two put it in opposite orders, each by more than any stated margin, and it's otherwise too close to tell if one is within that margin. Signs are counted likewise. A percentage is null where the mean size is within the margin. Agreement between methods doesn't show that they're right.", "quantities": [{"quantity": "drift_lost", "methods_and_checks": ["Plane-wave PAW DFT in the DFT code gave the probabilities with which the face reflects each Bloch state at the Fermi level of a half-infinite crystal into each other one. Boltzmann's equation then gave what that costs a current along the face, with the crystal's own band velocities and one mean free path for all states. Nothing is fitted. Structures were relaxed in r²SCAN (with rVV10 under a sheet), in cells about 1 nm wide, but for steps and ordered layers. A learned potential first relaxed any defects and roughness, and annealed or melted any cover that was laid at random, which may have ordered. All methods share those structures. Faces and their endings were chosen by their geometry, and not by their energies. drift_lost is 0 for a face that keeps every electron's velocity along it, and 1 for a diffuse one, and it passes 1 where electrons are turned back. One minus it is the specularity that gives a thick film the same resistivity under Fuchs' boundary condition on this crystal's own Fermi surface. That isn't the one that the free-electron formula would fit, nor the share that keeps its wavevector. The added resistivity times the thickness is for one such face on a film that is much thicker than the mean free path, and doesn't depend on that path. Both are means over the current's directions in the face, unless one is named. A point defect's cross-section is the rise in drift_lost over the flat bare face's, times the area for each defect. The atoms are frozen. Left out are roughness on scales beyond the cell, any conduction by surface states or by a covering layer itself, collisions while an electron lingers at the face, and a thin film's own quantised bands. This method missed its lab check. The main method differed from 14 measured rises in resistivity of thin single-crystal films, of 6 elemental metals, by a factor of 1.8 on average (all too low), with a guessed roughness or cover and the other face diffuse. In the one magnet it was over fourfold too low. It differed from 12 measured effects of covering or roughening a face by a factor of 2.0 on average, and on differences between one metal's covers did hardly better than predicting none. Nearly all of those measurements are from one laboratory. No compound has a firm check. Earlier calculations of scattering at faces missed too. For adsorbates in eight small cells, a cutoff of 570 eV, a thicker slab and a denser self-consistent mesh each moved drift_lost by at most 1.5%, four times the summed k-points by at most 3% (but one bare face's by 7%), and a deeper and finer relaxation by at most 6%. Cells 1.5 times as wide moved it by at most 3% for four rough faces and by +13% for an oxidised one, and raised four lone adsorbates' cross-sections by 0 to 23%. A smearing of 0.2 eV can itself change a face's reflections. Quantum wave packets, in tight-binding models fitted to DFT, were run on wide unrelaxed films 4 to 10 nm thick, with a lifetime of 15 fs. Their rise over the bulk's resistivity was the following multiple of this model's for the same finite film: 1.07 to 1.4 for rough Cu(111) and Cu(100), 1.4 to 1.6 for rough Rh(111), 1.6 to 2.4 for rough Mo(100), 0.8 to 0.9 for flat Cu(111), 1.2 to 1.3 for flat Rh(111), and 1.6 to 1.9 for flat Mo(100). On flat Cu(100) they gave a rise of 2 to 4%, where this model gives under 0.5%."], "members": [{"member": "flat and bare", "r²SCAN": 0.035, "PBEsol": 0.034, "LAK": 0.035}, {"member": "one adsorbed O in the cell", "note": "It has one in each 101 Å².", "r²SCAN": 0.43, "PBEsol": 0.429, "LAK": 0.429}, {"member": "about 4 O atoms on each nm², laid at random and annealed", "note": "The two samples have the same energy within 5 meV, and are probably one ordered structure, so their mean isn't one over disorder.", "r²SCAN": 0.686, "PBEsol": 0.688, "LAK": 0.677}, {"member": "about 8 O atoms on each nm², laid at random and annealed", "r²SCAN": 0.791, "PBEsol": 0.796, "LAK": 0.779}, {"member": "about 16 O atoms on each nm², laid at random and annealed", "r²SCAN": 0.519, "PBEsol": 0.523, "LAK": 0.512}], "agreement": {"margin": 0.02, "all methods": {"on_each_member's_sign": {"agree": 5, "disagree": 0}, "on_each_pair's_order": {"agree": 10, "disagree": 0}}, "PBEsol against r²SCAN": {"on_each_member's_sign": {"agree": 5, "disagree": 0}, "on_each_pair's_order": {"agree": 10, "disagree": 0}, "mean_difference": 0.0018, "mean_absolute_difference_as_percent_of_the_mean_size": 0.5, "mean_absolute_difference_in_changes_between_members_as_percent_of_their_mean_size": 1.0}, "LAK against r²SCAN": {"on_each_member's_sign": {"agree": 5, "disagree": 0}, "on_each_pair's_order": {"agree": 10, "disagree": 0}, "mean_difference": -0.0058, "mean_absolute_difference_as_percent_of_the_mean_size": 1.2, "mean_absolute_difference_in_changes_between_members_as_percent_of_their_mean_size": 1.8}}}]}